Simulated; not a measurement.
{"material": "amorphous Si₅₀B₃₉Ge₁₁ oxide", "family": "silicate glasses and oxynitrides", "design": {"base": "Si", "second": "Ge", "second_percent": 11, "third": "B", "third_percent": 39, "fourth": null, "fourth_percent": 0, "nitrogen": 0}, "nominal_atomic_percent": {"B": 13.9, "Ge": 3.92, "O": 64.35, "Si": 17.83}, "method": "One cell of this glass, which learned potentials quenched from the melt and DFT then relaxed. One cell's values scatter about the glass's. Springs kept the hot anions from pairing. So fast a quench leaves more disorder than a real glass has, and the composition may really crystallise or unmix. VASP then calculated the cells in r²SCAN+rVV10 at one k-point, without spin. A learned potential proposes how the ions follow a strain or a field, and directions in which it slides are pinned. That can leave one cell's modulus a fifth too high. The moduli are Voigt's averages, an upper bound. Neighbours are counted within 1.32 times the cation's usual distance to its three nearest anions, and their means are over the cations. The mean bond length averages each kind of bond's median. The formation energy is from the elements' crystals and molecules, with no correction. The electrons' responses are plain r²SCAN's. The spectrum is of independent electrons on a finer mesh, with the empty bands raised by HSE06's shift. Tauc's line is fitted where α is 30,000 to 200,000 per cm, and no gap is given where it ends well below the cells' lowest transitions. The index is at 633 nm, from ε∞ in a finite field, with that spectrum's dispersion.", "check_against_measurements": {"summary": "Against measurements on dense films and bulk glasses of oxides and oxynitrides, this method's mean error, and its root-mean-square error in a change, were: density 1% low and 5% (45 cases); Young's modulus 18% low and 21% (29 cases); index 1% high and 3% (34 cases); dielectric constant κ 3% low and 37% (76 cases); Tauc gap 13% low and 23% (31 cases, and 1 with no value). Over amorphous materials of all sorts, they were 1% high and 2% for 50 bond lengths, and 1% high and 13% for 53 coordination numbers. No formation energy or thermal conductivity was compared.", "properties": {"density": {"bar": "met", "least_change_taken_as_resolved": "12%"}, "Young's modulus": {"bar": "missed, with an error in a change of 21% (23% among films), against a bar of 11% and 64% for predicting no change", "least_change_taken_as_resolved": "26%"}, "refractive index": {"bar": "missed, with an error in a change of 4.1% among films, against a bar of 3.5% and 19% for predicting no change", "least_change_taken_as_resolved": "7%"}, "dielectric constant κ": {"bar": "missed, with an error in a change of 37% (45% among films), against a bar of 15% and 90% for predicting no change", "least_change_taken_as_resolved": "57%"}, "Tauc gap": {"bar": "missed, with an error in a change of 23%, against a bar of 9% and 39% for predicting no change", "least_change_taken_as_resolved": "26%"}, "mean bond length": {"bar": "missed, with an error in a change of 2.7% among films, against a bar of 2% and 22% for predicting no change", "least_change_taken_as_resolved": "4%"}, "mean coordination number": {"bar": "missed, with an error in a change of 13% (15% among films), against a bar of 10% and 69% for predicting no change", "least_change_taken_as_resolved": "17%"}}}, "atoms_in_the_cell": {"B": 14, "Ge": 4, "O": 65, "Si": 18}, "density_g_per_cm3": 2.439, "youngs_modulus_gpa": 51.202, "mean_coordination": 3.611, "mean_bond_length_angstrom": 1.553, "formation_energy_ev_per_atom": -2.678, "static_dielectric_constant": 3.98, "refractive_index": 1.51, "tauc_gap_ev": 6.265, "bulk_modulus_gpa": 24.197, "shear_modulus_gpa": 22.314, "electronic_dielectric_constant": 2.254, "hse06_gap_between_levels_at_gamma_ev": 6.705, "failures": [], "structure_from_the_learned_potential": {"cubic_cell_side_angstrom": 11.094, "positions_angstrom": {"B": [[9.617, 8.463, 1.442], [6.173, 2.004, 3.783], [2.639, 6.186, 3.699], [4.319, 7.026, 0.156], [2.36, 6.969, 7.3], [4.238, 9.259, 3.925], [6.305, 7.412, 1.42], [0.038, 7.552, 10.755], [3.036, 1.72, 3.089], [3.573, 0.444, 8.104], [6.696, 9.369, 7.313], [10.536, 9.673, 9.443], [9.71, 0.252, 5.029], [0.577, 10.413, 3.827]], "Ge": [[1.783, 0.007, 10.116], [0.912, 8.077, 5.227], [5.327, 2.282, 9.539], [5.072, 5.234, 9.683]], "O": [[5.98, 1.39, 2.578], [1.155, 9.762, 4.893], [7.154, 2.955, 3.925], [5.414, 2.158, 0.176], [8.847, 3.895, 8.606], [0.085, 10.78, 9.894], [3.583, 5.7, 4.571], [2.495, 5.598, 2.478], [1.37, 3.728, 1.025], [9.543, 3.741, 4.915], [10.672, 7.776, 0.929], [3.038, 0.88, 2.026], [6.756, 11.003, 0.509], [8.247, 6.004, 7.082], [3.835, 0.683, 6.791], [7.977, 6.831, 4.561], [0.822, 3.999, 3.642], [7.247, 8.386, 6.557], [4.375, 8.169, 10.455], [6.472, 4.711, 10.614], [2.915, 1.229, 4.372], [5.861, 6.221, 5.877], [5.732, 6.649, 8.85], [0.69, 6.381, 10.526], [10.562, 0.092, 3.978], [7.997, 2.101, 0.903], [9.946, 5.702, 3.208], [9.762, 10.567, 6.146], [3.595, 9.433, 2.719], [2.178, 6.058, 8.298], [8.742, 1.198, 4.915], [10.977, 8.414, 9.722], [8.5, 6.231, 9.728], [6.931, 2.105, 8.945], [7.627, 2.961, 6.525], [10.355, 7.607, 5.06], [4.622, 8.02, 4.355], [5.442, 1.652, 4.885], [9.15, 1.314, 7.927], [1.054, 4.005, 9.53], [5.029, 6.919, 1.321], [9.283, 8.254, 2.748], [9.467, 9.803, 8.614], [4.568, 3.757, 8.925], [2.475, 10.817, 8.514], [2.454, 10.125, 0.329], [1.819, 7.231, 4.002], [1.833, 1.705, 10.488], [4.361, 0.921, 9.105], [7.396, 6.651, 1.059], [8.9, 9.357, 0.676], [4.56, 10.283, 4.764], [3.597, 7.155, 6.75], [6.893, 8.753, 10.204], [1.084, 10.31, 2.565], [6.516, 8.722, 1.718], [8.874, 4.564, 0.57], [3.135, 3.056, 2.881], [5.54, 9.151, 8.058], [7.323, 10.577, 7.381], [9.839, 3.105, 2.436], [10.434, 2.545, 11.01], [1.293, 7.706, 6.873], [3.801, 5.865, 10.718], [10.635, 5.748, 8.217]], "Si": [[7.343, 6.848, 6.047], [8.927, 10.855, 7.519], [9.409, 7.08, 3.859], [5.603, 8.204, 9.373], [9.281, 3.051, 0.934], [10.313, 4.165, 3.551], [8.137, 2.578, 8.008], [9.054, 5.49, 8.377], [4.436, 6.799, 5.41], [7.289, 9.5, 0.505], [1.961, 4.08, 2.466], [7.797, 5.546, 11.026], [0.891, 2.981, 10.774], [2.574, 10.422, 1.924], [8.281, 2.736, 5.073], [0.867, 5.56, 9.136], [4.18, 0.684, 5.227], [6.553, 1.417, 1.053]]}}, "structure_relaxed_by_dft": {"cubic_cell_side_angstrom": 11.06, "positions_angstrom": {"B": [[9.595, 8.452, 1.444], [6.165, 2.005, 3.777], [2.61, 6.187, 3.686], [4.283, 6.98, 0.186], [2.371, 6.973, 7.287], [4.251, 9.21, 3.896], [6.287, 7.388, 1.438], [0.047, 7.521, 10.73], [3.046, 1.716, 3.063], [3.564, 0.4, 8.072], [6.64, 9.346, 7.295], [10.488, 9.634, 9.416], [9.664, 0.253, 5.007], [0.575, 10.395, 3.808]], "Ge": [[1.776, 11.044, 10.073], [0.91, 8.081, 5.23], [5.292, 2.259, 9.508], [5.043, 5.211, 9.657]], "O": [[5.973, 1.386, 2.574], [1.161, 9.763, 4.885], [7.131, 2.976, 3.916], [5.375, 2.166, 0.184], [8.817, 3.893, 8.604], [0.073, 10.748, 9.86], [3.531, 5.68, 4.577], [2.489, 5.607, 2.454], [1.384, 3.705, 1.011], [9.523, 3.756, 4.907], [10.644, 7.747, 0.938], [3.046, 0.87, 2.001], [6.725, 10.978, 0.485], [8.231, 5.989, 7.057], [3.833, 0.648, 6.765], [7.945, 6.82, 4.541], [0.838, 4.003, 3.625], [7.185, 8.354, 6.543], [4.331, 8.118, 10.436], [6.458, 4.704, 10.573], [2.923, 1.218, 4.346], [5.844, 6.162, 5.853], [5.689, 6.626, 8.813], [0.706, 6.35, 10.499], [10.515, 0.098, 3.95], [7.968, 2.103, 0.888], [9.923, 5.705, 3.19], [9.708, 10.521, 6.119], [3.598, 9.385, 2.693], [2.2, 6.044, 8.274], [8.711, 1.218, 4.914], [10.938, 8.379, 9.695], [8.487, 6.237, 9.703], [6.905, 2.087, 8.932], [7.597, 2.978, 6.518], [10.322, 7.592, 5.069], [4.633, 7.966, 4.32], [5.443, 1.637, 4.88], [9.122, 1.313, 7.902], [1.06, 3.979, 9.483], [5.013, 6.885, 1.342], [9.267, 8.262, 2.756], [9.407, 9.766, 8.595], [4.546, 3.737, 8.883], [2.465, 10.731, 8.476], [2.45, 10.066, 0.313], [1.796, 7.239, 3.986], [1.847, 1.683, 10.434], [4.34, 0.885, 9.086], [7.383, 6.635, 1.07], [8.871, 9.335, 0.669], [4.568, 10.234, 4.737], [3.599, 7.172, 6.722], [6.85, 8.713, 10.178], [1.089, 10.284, 2.549], [6.493, 8.706, 1.726], [8.87, 4.555, 0.562], [3.149, 3.056, 2.862], [5.486, 9.137, 8.046], [7.274, 10.555, 7.353], [9.813, 3.098, 2.434], [10.412, 2.519, 10.973], [1.295, 7.714, 6.876], [3.774, 5.809, 10.716], [10.62, 5.731, 8.185]], "Si": [[7.312, 6.822, 6.029], [8.88, 10.819, 7.497], [9.383, 7.078, 3.855], [5.554, 8.176, 9.349], [9.261, 3.039, 0.926], [10.293, 4.168, 3.536], [8.11, 2.578, 7.998], [9.036, 5.486, 8.357], [4.426, 6.763, 5.391], [7.26, 9.476, 0.5], [1.976, 4.08, 2.444], [7.784, 5.537, 10.996], [0.902, 2.957, 10.728], [2.578, 10.375, 1.904], [8.254, 2.757, 5.065], [0.886, 5.538, 9.105], [4.181, 0.666, 5.207], [6.525, 1.42, 1.045]]}}, "run_times": ["melt and quench on the learned potential PET-MAD-S 1.6, 6 runs (101 atoms): 9,110 to 13,277 s each on 4 vCPUs (AMD EPYC).", "r²SCAN+rVV10 relaxation in VASP, 6 runs (101 atoms): 341 to 1,080 s each on 16 vCPUs (AMD EPYC, Intel Xeon).", "r²SCAN response to a field in VASP, 4 runs (101 atoms): 912 to 1,961 s each on 16 vCPUs (AMD EPYC, Intel Xeon).", "r²SCAN+rVV10 force constants in VASP, 4 runs (101 atoms): 913 to 1,557 s each on 16 vCPUs (AMD EPYC, Intel Xeon).", "r²SCAN+rVV10 elastic constants in VASP, 6 runs (101 atoms): 1,503 to 2,394 s each on 16 vCPUs (AMD EPYC, Intel Xeon).", "HSE06 levels in VASP, 4 runs (101 atoms): 127 to 172 s each on 16 vCPUs (AMD EPYC, Intel Xeon).", "r²SCAN optical spectrum in VASP, 4 runs (101 atoms): 406 to 581 s each on 16 vCPUs (AMD EPYC, Intel Xeon).", "r²SCAN response to a field in VASP (again, by damped steps, as the Born charges had missed their sum rule), 3 runs (101 atoms): 1,165 to 1,335 s each on 16 vCPUs (Intel Xeon)."]}